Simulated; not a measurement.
{"formula": "Cu2AuF6", "space_group": "C2/c", "property": "a calculation that gave no result", "of": {"calculation": "a fit to the energies of spin orders", "settings": {"transition": "Néel"}}, "method": {"name": "a fit to the energies of spin orders, for the crystal as relaxed in r²SCAN+U (U = 3 eV on Cu)", "program": "The DFT code for the ground state"}, "notes": ["The remaining notes are on the crystal's structure and ground state.", "With spin–orbit coupling a gap in r²SCAN+U is usually too narrow, so it needn't be nearer the real one than the gap without.", "r²SCAN+U can choose the wrong magnetic order, or give one to a crystal that really has none.", "Where Cu is beyond divalent, the gap and the moments can be false: r²SCAN with a U gave both to LaCuO₃, whose films are paramagnetic metals (Wang et al., arXiv:2504.07369, 2025)."], "caution": "Some of these results are doubtful; see the notes after them.", "structure": {"cell": {"a": 7.752, "b": 14.477, "c": 4.748, "beta": 90.43}, "sites": [["Cu", "8f", 0.134, 0.0777, 0.5001], ["Au", "4e", 0, 0.3108, 0.25], ["F", "8f", 0.1033, 0.2055, 0.4971], ["F", "8f", 0.1256, 0.4131, 0.4818], ["F", "8f", 0.1188, 0.0581, 1.0039]], "relaxed_in": "r²SCAN+U (U = 3 eV on Cu)", "starting_structure": "a calculated one from the Alexandria database"}, "ground_state": {"method": "r²SCAN+U", "program": "dft", "energy_above_hull_meV_per_atom": 123, "magnetic_order": "antiferromagnetic"}, "notes_on_the_results": {"notes": ["Those differ slightly, which adds to the error of any difference between the runs, and can by itself fail a check.", "The calculation in r²SCAN+U (U = 3 eV on Cu) gave no ordering temperature. The couplings were to be fitted to the energies of collinear orders. 13 runs were made, in cells of up to 36 atoms, of which 3 are left out, for moments that changed their sizes or directions. The k-meshes have 20 to 45 points. That leaves too few to fix the couplings, so there are no values. Spins that turn over or change size with their order don't follow a Heisenberg model.", "The remaining notes are on the crystal's structure and ground state.", "The crystal's relaxation moved far from the starting structure.", "The ground state's band edges weren't searched for again with spin–orbit coupling, so its gap with that may be too wide.", "The crystal has moments on Au, which has no U, and in our tests on such compounds the gap in r²SCAN+U was typically a third of HSE06's."]}, "run_times": {"this_calculation": ["r²SCAN+U single point, 6 runs (spin-polarised): from 12 s (18 atoms, 45 k-points) to 35 s (36 atoms, 3×3×3 k-mesh) on 16 vCPUs (AMD EPYC), summing to 2.0 min.", "r²SCAN+U single point, 4 runs (18 atoms, 45 k-points, spin-polarised): 30 to 54 s each on 4 vCPUs (AMD EPYC), summing to 3.0 min.", "r²SCAN+U single point, 2 runs (36 atoms, spin-polarised): 47 s (20 k-points) and 55 s (3×3×3 k-mesh) on 16 vCPUs (AMD EPYC).", "r²SCAN+U single point (18 atoms, 45 k-points, spin-polarised): 57 s on 4 vCPUs (AMD EPYC).", "Together these used 75 vCPU-minutes."]}}